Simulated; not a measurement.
{"formula": "Ru5Ir3", "space_group": "Cmmm", "property": "Bader charges", "method": {"name": "r²SCAN, with Bader's analysis of the density", "program": "our DFT code", "known_error": "In our tests on over 100 crystals, our DFT code's and VASP's mean charges of an element differed by 0.01 e in the median, and by about 0.3 e at most, in perchlorates, where our DFT code's match a calculation with all the electrons."}, "notes": ["Sites are numbered by element in the order of the structure's list, and are given only where an element's atoms differ by 0.05 e or more.", "A Bader charge is not an oxidation state: in a salt it's usually smaller, and in an alloy it also counts how the atoms share the space.", "Our own script averages the atoms' charges, and gives any maximum of the density on a bond between two like atoms of a non-metal or metalloid to those atoms.", "Electrons between the atoms, as in an electride, count as an atom's unless the density has a maximum there.", "The values leave out spin–orbit coupling."], "structure": {"cell": {"a": 7.606, "b": 7.619, "c": 3.802}, "sites": [["Ru", "2a", 0, 0, 0], ["Ru", "4e", 0.25, 0.25, 0], ["Ru", "4j", 0, 0.2484, 0.5], ["Ir", "2b", 0.5, 0, 0], ["Ir", "4h", 0.2489, 0, 0.5]], "relaxed_in": "r²SCAN", "starting_structure": "a calculated one from the Alexandria database"}, "values": {"mean_charges_e": {"Ru": 0.19, "Ir": -0.31}, "charges_of_unlike_sites_e": {"Ru1": 0.14, "Ru2": 0.2, "Ru3": 0.2, "Ir1": -0.26, "Ir2": -0.34}, "mean_basin_volumes_Å3": {"Ru": 13.0, "Ir": 15.1}}, "ground_state": {"method": "r²SCAN", "program": "our DFT code", "energy_above_hull_meV_per_atom": 51, "magnetic_order": "none"}, "run_times": {"this_property": ["Our DFT code, r²SCAN single point with Bader charges (8 atoms, 800 k-points): 36 s on 4 vCPUs (Intel Xeon)."]}}